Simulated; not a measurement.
{"formula": "C3H8INO2", "space_group": "P2_1/c", "property": "effective masses", "method": {"name": "r²SCAN+rVV10 without spin–orbit coupling or phonons, as the bare bands' conductivity masses, averaged over each edge's carriers at 300 K", "program": "The DFT code and BoltzTraP2 26.3.1"}, "notes": ["A carrier's mass is the harmonic mean over directions.", "The distance to the next band is the least at one k-point, among the states within 0.1 eV of the edge.", "A density-of-states mass gives the effective density of states at 300 K, and can lie under the conductivity mass where a band isn't parabolic.", "Spin–orbit coupling on its heavy atoms can change the masses markedly.", "Values are capped at 50 mₑ. A heavier mass is only rough, and the interpolation's noise can make it far too light.", "Coordinates of k are in the reciprocal axes of the conventional cell.", "The remaining notes are on the crystal's structure and ground state.", "In a crystal of molecules, the gap in r²SCAN+rVV10 was typically 35 to 45% narrower than by G₀W₀ in our tests.", "With spin–orbit coupling a gap in r²SCAN+rVV10 is usually too narrow, so it needn't be nearer the real one than the gap without."], "caution": "Some of these results are doubtful; see the notes after them.", "values": {"electron_mass_mₑ": 8.0, "electron_masses_by_direction_mₑ": {"at 6° from the normal to the ab plane": 5.1, "along b": 11, "at 6° from a": 12}, "electron_density_of_states_mass_mₑ": 5.7, "effective_density_of_conduction_states_at_300_K_per_cm3": 3.4e+20, "conduction_bottom_at": "zone-boundary point k = (0.5, 0, 0)", "distance_to_the_next_conduction_band_eV": 0.0, "hole_mass_mₑ": 8.9, "hole_masses_by_direction_mₑ": {"along c": 4.1, "along b": 11, "normal to the bc plane": "over 50"}, "hole_density_of_states_mass_mₑ": 11, "effective_density_of_valence_states_at_300_K_per_cm3": 9.6e+20, "valence_top_at": "zone-boundary point k = (0.5, 0, 0)", "distance_to_the_next_valence_band_eV": 0.0}, "structure": {"cell": {"a": 7.706, "b": 5.696, "c": 16.501, "beta": 108.71}, "sites": [["C", "4e", 0.0691, 0.1841, 0.3679], ["C", "4e", 0.1712, 0.5869, 0.4253], ["C", "4e", 0.2272, 0.1444, 0.8948], ["H", "4e", 0.0541, 0.6634, 0.3762], ["H", "4e", 0.1133, 0.5484, 0.0903], ["H", "4e", 0.1344, 0.5558, 0.4827], ["H", "4e", 0.1876, 0.0587, 0.767], ["H", "4e", 0.2851, 0.7109, 0.4407], ["H", "4e", 0.3378, 0.2267, 0.9462], ["H", "4e", 0.3524, 0.2615, 0.8072], ["H", "4e", 0.3927, -0.0203, 0.8335], ["O", "4e", 0.0022, 0.6498, 0.0707], ["O", "4e", 0.0172, 0.0932, 0.2974], ["N", "4e", 0.2937, 0.11, 0.8206], ["I", "4e", 0.4148, 0.114, 0.6306]], "relaxed_in": "r²SCAN+rVV10", "starting_structure": "a measured one from the Crystallography Open Database"}, "ground_state": {"method": "r²SCAN+rVV10", "program": "dft", "energy_above_hull_meV_per_atom": 115, "magnetic_order": "none"}, "notes_on_the_results": {"notes": ["Holes, whose edge lies at the zone-boundary point k = (0.5, 0, 0): 4.09 mₑ along c, 10.9 along b and 610 normal to the bc plane, with a harmonic mean of 8.87. Their density-of-states mass, with all bands and valleys, is 11.3 mₑ. At the edge's own wavevector, the next band lies 0.14 eV lower. Among the states within 0.1 eV of the edge, that vertical distance falls to zero.", "A check of the slopes at some points suggests that the interpolation makes the electrons about 9% too heavy."], "on_the_method": {"known_error": "We have no test on crystals of molecules or on bands as narrow as its electrons' and holes', whose masses depend strongly on the functional, and whose real carriers often hop as small polarons."}}, "run_times": {"this_property": ["r²SCAN+rVV10 single point with band energies, 7 runs (60 atoms, 18 k-points): from 11 s (bands at 1 k-point) to 2.5 min (bands at 258 k-points) on 16 vCPUs (Intel Xeon), summing to 7.9 min.", "BoltzTraP2, band interpolation and Boltzmann transport (60 atoms, 12 bands, 452 irreducible k-points): 12 s on 4 vCPUs (Intel Xeon).", "Together these used 2.1 vCPU-hours."]}}